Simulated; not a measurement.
{"formula": "Li2ZnGeO4", "space_group": "Pc", "property": "lattice thermal conductivity", "of": {"temperature_K": 600}, "method": {"name": "the phonons' Boltzmann equation with three-phonon, four-phonon and isotope scattering, and wave-like tunnelling between branches, on forces from r²SCAN", "program": "The DFT code, phono3py 4.13 and FourPhonon 1.3, with our own scripts for the force constants", "known_error": "In our test of r²SCAN near 300 K on 44 crystals that are bonded in three dimensions, it lay typically 13% above single crystals' measured values and 50% above polycrystals', and one in ten was off by a factor of 2."}, "notes": ["The crystal is taken as perfectly ordered, and any mixing of its elements on one kind of site, as in a solid solution, would usually lower the conductivity, and greatly if their masses differ widely.", "The conductivity is a mean over directions, for the perfect lattice as it is at 0 K, whether or not that survives to this temperature.", "The force constants were fitted to the forces in 142 randomly displaced supercells, with Born charges found by perturbation theory with r²SCAN.", "The strongest bonds set the cubic forces' share, which says little of a loosely held atom.", "The carriers' medians are weighted by the heat that each mode carries, and that of the free path needn't be the product of the other two. These medians follow whichever modes still carry the heat, so more scattering can raise them.", "Branches are counted from the lowest at each wavevector.", "The phonons' mesh has 405 wavevectors, and a listed mode's share of the heat is that of all its equivalent wavevectors together. The modes nearest Γ also stand for the longer waves that the mesh misses, so their shares, and those of the lowest frequencies, depend on the mesh.", "Tunnelling between branches is in the conductivity, and is left out of the shares of the heat and of the medians.", "Wavevectors q are in the reciprocal axes of the conventional cell.", "The remaining notes are on the crystal's structure and ground state.", "The gap in r²SCAN is typically 20 to 30% too narrow, by our tests."], "values": {"conductivity_W_per_m_K": 5.9, "conductivity_by_axis_W_per_m_K": {"a": 6.7, "b": 5.7, "c": 5.8}, "principal_conductivities_W_per_m_K": [5.5, 5.7, 6.7], "isotopically_pure_conductivity_W_per_m_K": 6.0, "conductivity_in_100_nm_grains_W_per_m_K": 4.1, "conductivity_by_axis_within_one_100_nm_grain_W_per_m_K": {"a": 4.7, "b": 3.8, "c": 4.1}, "frequency_below_which_heat_is_carried_in_100_nm_grains_cm-1": {"50%": 72, "90%": 176}, "percent_of_heat_by_the_lowest_three_branches_in_100_nm_grains": 80, "lattice_thermal_diffusivity_mm2_per_s": 1.7, "isochoric_heat_capacity_MJ_per_m3_K": 3.51, "heat_carriers": {"median_free_path_nm": 44, "median_speed_km_per_s": 3.1, "median_lifetime_ps": 12, "percent_of_heat_capacity_that_carries_half_the_heat": 0.64}, "frequency_below_which_heat_is_carried_cm-1": {"50%": 64, "90%": 128}, "percent_of_heat_by_frequency_cm-1": {"0 to 25": 4, "25 to 50": 26, "50 to 75": 35, "75 to 100": 19, "100 to 125": 6, "125 to 150": 2, "150 to 175": 2, "175 to 200": 2, "200 to 225": 1, "over 225": 5}, "percent_of_heat_by_branch": {"1": 34, "2": 31, "3": 21, "4": 2, "5": 2, "6": 1, "7 to 48": 9}, "modes_that_carry_the_most_heat": [{"branch": 2, "at": "q = (0, 1/9, 0)", "equivalent_wavevectors": 2, "frequency_cm-1": 23, "speed_km_per_s": 3.3, "lifetime_ps": 80, "percent_of_heat": 2.7}, {"branch": 1, "at": "q = (1/9, 0, −1/5)", "equivalent_wavevectors": 2, "frequency_cm-1": 26, "speed_km_per_s": 3.0, "lifetime_ps": 70, "percent_of_heat": 2.6}, {"branch": 3, "at": "q = (0, 1/9, 0)", "equivalent_wavevectors": 2, "frequency_cm-1": 43, "speed_km_per_s": 6.1, "lifetime_ps": 23, "percent_of_heat": 2.6}, {"branch": 3, "at": "q = (1/9, 1/9, 0)", "equivalent_wavevectors": 4, "frequency_cm-1": 68, "speed_km_per_s": 5.4, "lifetime_ps": 12, "percent_of_heat": 2.4}, {"branch": 3, "at": "q = (1/9, 1/9, −1/5)", "equivalent_wavevectors": 4, "frequency_cm-1": 64, "speed_km_per_s": 5.5, "lifetime_ps": 11, "percent_of_heat": 2.2}, {"branch": 1, "at": "q = (1/9, 0, 0)", "equivalent_wavevectors": 2, "frequency_cm-1": 29, "speed_km_per_s": 3.1, "lifetime_ps": 49, "percent_of_heat": 2.1}, {"branch": 3, "at": "q = (1/9, 0, 0)", "equivalent_wavevectors": 2, "frequency_cm-1": 55, "speed_km_per_s": 5.6, "lifetime_ps": 15, "percent_of_heat": 2.0}, {"branch": 3, "at": "q = (1/9, 0, −1/5)", "equivalent_wavevectors": 2, "frequency_cm-1": 51, "speed_km_per_s": 5.7, "lifetime_ps": 15, "percent_of_heat": 2.0}], "heat_capacity_weighted_anharmonic_linewidth_percent_of_frequency": 3.0, "that_linewidth_without_four_phonon_scattering_percent": 1.9, "cubic_forces_at_classical_thermal_displacements_percent_of_harmonic": 25, "four_phonon_percent_of_heat_carrying_phonons_scattering": 9, "tunnelling_percent_of_conductivity": 7}, "structure": {"cell": {"a": 5.028, "b": 5.421, "c": 8.069, "beta": 128.33}, "sites": [["Li", "2a", 0, 0.164, 0], ["Li", "2a", 0.2512, 0.3282, 0.7515], ["Zn", "2a", 0.7462, 0.3343, 0.2477], ["Ge", "2a", 0.4946, 0.1682, 0.5003], ["O", "2a", 0.1436, 0.1751, 0.4997], ["O", "2a", 0.3778, 0.3221, 0.2711], ["O", "2a", 0.6083, 0.1386, 0.0005], ["O", "2a", 0.8375, 0.3211, 0.7289]], "relaxed_in": "r²SCAN", "starting_structure": "a calculated one from the Materials Project"}, "ground_state": {"method": "r²SCAN", "program": "dft", "energy_above_hull_meV_per_atom": 0, "magnetic_order": "none"}, "notes_on_the_results": {"notes": ["The direction of the lowest principal value lies 6° from the normal to a and b.", "The conductivity would be 10% higher without four-phonon scattering, and unchanged in the relaxation-time approximation.", "Our own correction for the longest sound waves, which phono3py's mesh samples poorly, gives 15% of the conductivity.", "The grains' walls are taken to scatter every phonon. The conductivity in grains includes 0.40 W/(m K) of tunnelling, which was calculated again with the walls' scattering added to the modes' widths. The values by axis within one grain include tunnelling.", "Tunnelling isn't calculated again for the mean values without four-phonon scattering and with one isotope of each element, but is held at 0.39 W/(m K).", "By the fitted force constants, the lowest optical mode at Γ is 117 cm⁻¹, moving the atoms mostly along b, with 53% of its kinetic energy on Zn, 29% on Ge and 17% on O; and the lowest mode of the waves that double the cell, at q = (0, 1/2, 0), is 76 cm⁻¹, with 41% of its kinetic energy on Zn, 31% on Ge and 24% on O. A mode can be low because its atoms are heavy, so these shares needn't show which atom is held most loosely.", "A separate calculation of its harmonic spectrum, by frozen waves, found no imaginary mode at its own wavevectors."]}, "run_times": {"this_property": ["Drawing of randomly displaced supercells: 5 s on 4 vCPUs (AMD EPYC).", "r²SCAN single point, 111 runs: from 5 s (48 atoms, 6 k-points) to 96 s (64 atoms, 2×2×2 k-mesh) on 4 vCPUs, summing to 40 min.", "r²SCAN single point, 35 runs: from 6 s (80 atoms, 4 k-points) to 18 s (80 atoms, 6 k-points) on 16 vCPUs, summing to 6.3 min.", "r²SCAN DFPT permittivity and Born charges with their ground state (16 atoms, 54 k-points, further k-points of its own for the field's response): 22 s on 4 vCPUs (AMD EPYC 9R45).", "phono3py and FourPhonon, phonon Boltzmann transport with three-phonon scattering and randomly sampled four-phonon processes, after a fit of force constants to given forces (16 atoms, 405 three-phonon q-points): 9.5 min on 16 vCPUs (AMD EPYC).", "Together these used 6.9 vCPU-hours."]}}